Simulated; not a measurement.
{"material": "amorphous Al₆₇La₂₆Si₇ oxide", "family": "silicate glasses and oxynitrides", "design": {"base": "Al", "second": "Si", "second_percent": 7, "third": "La", "third_percent": 26, "fourth": null, "fourth_percent": 0, "nitrogen": 0}, "nominal_atomic_percent": {"Al": 26.43, "La": 10.26, "O": 60.55, "Si": 2.76}, "method": "One cell of this glass, which learned potentials quenched from the melt and DFT then relaxed. One cell's values scatter about the glass's. Springs kept the hot anions from pairing. So fast a quench leaves more disorder than a real glass has, and the composition may really crystallise or unmix. VASP then calculated the cells in r²SCAN+rVV10 at one k-point, without spin. A cell counts as relaxed if no force is over 0.15 eV/Å. A learned potential proposes how the ions follow a strain or a field, and directions in which it slides are pinned. That can leave one cell's modulus a fifth too high. The moduli are Voigt's averages, an upper bound. Neighbours are counted within 1.32 times the cation's usual distance to its three nearest anions, and their means are over the cations. The mean bond length averages each kind of bond's median. The formation energy is from the elements' crystals and molecules, whose runs had their own cutoff and k-meshes, with no correction. The electrons' responses are plain r²SCAN's. The spectrum is of independent electrons on a finer mesh, with the empty bands raised by HSE06's shift. Tauc's line is fitted where α is 30,000 to 200,000 per cm, and no gap is given where it ends well below the cells' lowest transitions. The index is at 633 nm, from ε∞ in a finite field, with that spectrum's dispersion.", "check_against_measurements": {"summary": "Against measurements on dense films and bulk glasses of oxides and oxynitrides, this method's mean error, and its root-mean-square error in a change, were: density 1% low and 5% (45 cases); Young's modulus 18% low and 21% (29 cases); index 1% high and 3% (34 cases); dielectric constant κ 3% low and 37% (76 cases); Tauc gap 13% low and 23% (31 cases, and 1 with no value). Over amorphous materials of all sorts, they were 1% high and 2% for 50 bond lengths, and 1% high and 13% for 53 coordination numbers. No formation energy or thermal conductivity was compared.", "properties": {"density": {"bar": "met", "least_change_taken_as_resolved": "12%"}, "Young's modulus": {"bar": "missed, with an error in a change of 21% (23% among films), against a bar of 11% and 64% for predicting no change", "least_change_taken_as_resolved": "26%"}, "refractive index": {"bar": "missed, with an error in a change of 4.1% among films, against a bar of 3.5% and 19% for predicting no change", "least_change_taken_as_resolved": "7%"}, "dielectric constant κ": {"bar": "missed, with an error in a change of 37% (45% among films), against a bar of 15% and 90% for predicting no change", "least_change_taken_as_resolved": "45%"}, "Tauc gap": {"bar": "missed, with an error in a change of 23%, against a bar of 9% and 39% for predicting no change", "least_change_taken_as_resolved": "26%"}, "mean bond length": {"bar": "missed, with an error in a change of 2.7% among films, against a bar of 2% and 22% for predicting no change", "least_change_taken_as_resolved": "4%"}, "mean coordination number": {"bar": "missed, with an error in a change of 13% (15% among films), against a bar of 10% and 69% for predicting no change", "least_change_taken_as_resolved": "17%"}}}, "atoms_in_the_cell": {"Al": 26, "La": 10, "O": 60, "Si": 3}, "density_g_per_cm3": 4.235, "youngs_modulus_gpa": 110.317, "mean_coordination": 5.103, "mean_bond_length_angstrom": 2.042, "formation_energy_ev_per_atom": -3.377, "bulk_modulus_gpa": 94.942, "shear_modulus_gpa": 42.224, "failures": [], "structure_from_the_learned_potential": {"cubic_cell_side_angstrom": 10.71, "positions_angstrom": {"Al": [[6.789, 10.028, 4.867], [10.311, 0.968, 6.51], [0.763, 9.85, 0.443], [3.479, 1.668, 7.524], [8.446, 9.557, 10.228], [4.373, 9.559, 1.402], [0.412, 2.57, 0.34], [9.771, 7.268, 0.339], [7.288, 3.224, 3.062], [7.637, 10.367, 7.352], [2.521, 7.893, 10.127], [4.871, 6.045, 9.985], [9.462, 4.89, 1.891], [6.733, 0.328, 2.511], [8.069, 7.55, 5.984], [10.309, 8.182, 8.207], [2.492, 4.951, 0.823], [2.221, 7.576, 2.443], [2.419, 4.174, 6.608], [2.929, 6.732, 7.008], [7.409, 7.328, 8.837], [5.858, 1.861, 5.4], [8.406, 2.216, 0.352], [9.926, 0.836, 9.153], [7.478, 4.996, 10.492], [1.55, 10.016, 7.979]], "La": [[0.329, 2.436, 3.748], [6.97, 7.1, 2.389], [9.954, 9.15, 3.304], [2.532, 9.823, 4.799], [4.984, 2.516, 10.641], [6.024, 4.623, 7.292], [3.826, 4.216, 3.649], [4.727, 9.46, 8.524], [10.36, 4.742, 8.737], [0.154, 5.976, 4.868]], "O": [[5.883, 3.22, 4.087], [1.417, 5.697, 7.016], [8.883, 7.296, 4.495], [8.802, 4.88, 6.094], [0.794, 8.71, 7.035], [1.137, 4.193, 10.667], [9.812, 2.641, 9.628], [3.182, 6.225, 10.505], [1.755, 9.523, 9.653], [7.965, 10.203, 3.442], [8.87, 0.822, 7.545], [0.601, 0.761, 7.917], [5.832, 0.629, 4.029], [8.823, 7.417, 7.577], [1.243, 7.957, 3.911], [8.348, 0.597, 10.374], [4.443, 1.137, 8.903], [7.727, 4.755, 2.345], [2.711, 1.222, 3.716], [0.167, 0.227, 5.017], [5.175, 6.209, 3.898], [3.013, 7.743, 8.382], [2.355, 5.834, 2.389], [3.815, 3.882, 1.33], [7.235, 2.736, 6.332], [3.562, 8.715, 2.722], [3.733, 0.534, 1.306], [4.082, 8.716, 10.633], [6.11, 9.774, 1.491], [0.351, 0.808, 10.624], [6.418, 6.874, 6.156], [1.849, 3.941, 4.96], [8.596, 2.82, 4.167], [7.211, 3.29, 10.382], [3.848, 5.263, 6.539], [2.966, 10.637, 7.067], [4.438, 2.432, 6.246], [9.768, 9.639, 9.013], [7.688, 5.517, 8.82], [5.932, 8.583, 4.348], [8.041, 9.324, 5.978], [1.288, 10.433, 2.142], [7.139, 1.9, 1.827], [9.81, 9.168, 0.815], [8.098, 7.786, 10.445], [6.144, 5.938, 0.522], [7.16, 9.363, 8.735], [4.924, 4.431, 9.259], [10.57, 4.606, 3.198], [9.22, 5.321, 0.155], [6.215, 0.204, 6.42], [5.639, 7.131, 8.793], [9.674, 2.915, 1.451], [1.459, 8.075, 0.918], [3.825, 7.783, 5.786], [1.638, 2.277, 1.667], [2.301, 2.938, 7.778], [9.517, 6.833, 2.043], [0.025, 7.066, 9.52], [10.097, 2.688, 6.158]], "Si": [[5.237, 7.311, 5.072], [8.637, 3.32, 5.732], [2.411, 0.939, 2.15]]}}, "structure_relaxed_by_dft": {"cubic_cell_side_angstrom": 10.712, "positions_angstrom": {"Al": [[6.791, 10.032, 4.866], [10.308, 0.956, 6.515], [0.761, 9.856, 0.444], [3.479, 1.672, 7.524], [8.445, 9.56, 10.242], [4.375, 9.56, 1.396], [0.411, 2.574, 0.34], [9.773, 7.268, 0.35], [7.292, 3.219, 3.059], [7.627, 10.378, 7.359], [2.509, 7.891, 10.127], [4.862, 6.052, 9.979], [9.464, 4.887, 1.893], [6.741, 0.318, 2.503], [8.076, 7.557, 5.99], [10.309, 8.187, 8.211], [2.488, 4.95, 0.825], [2.229, 7.58, 2.444], [2.414, 4.173, 6.607], [2.923, 6.737, 7.011], [7.405, 7.336, 8.841], [5.858, 1.864, 5.402], [8.411, 2.217, 0.349], [9.926, 0.832, 9.157], [7.475, 5.003, 10.495], [1.556, 10.018, 7.986]], "La": [[0.338, 2.427, 3.756], [6.985, 7.101, 2.387], [9.976, 9.152, 3.314], [2.525, 9.823, 4.802], [4.987, 2.511, 10.638], [6.03, 4.627, 7.279], [3.827, 4.212, 3.65], [4.725, 9.454, 8.525], [10.348, 4.756, 8.735], [0.153, 5.973, 4.842]], "O": [[5.89, 3.226, 4.092], [1.408, 5.694, 7.013], [8.903, 7.312, 4.506], [8.822, 4.877, 6.108], [0.79, 8.72, 7.039], [1.13, 4.196, 10.67], [9.803, 2.641, 9.631], [3.174, 6.219, 10.5], [1.756, 9.53, 9.661], [7.962, 10.17, 3.432], [8.869, 0.823, 7.552], [0.596, 0.753, 7.92], [5.856, 0.64, 4.026], [8.821, 7.426, 7.585], [1.259, 7.952, 3.916], [8.347, 0.599, 10.372], [4.442, 1.134, 8.907], [7.726, 4.754, 2.343], [2.726, 1.214, 3.717], [0.165, 0.221, 5.012], [5.172, 6.207, 3.899], [3.002, 7.744, 8.387], [2.361, 5.837, 2.39], [3.814, 3.879, 1.322], [7.238, 2.737, 6.334], [3.564, 8.723, 2.719], [3.739, 0.536, 1.295], [4.075, 8.705, 10.636], [6.113, 9.765, 1.482], [0.355, 0.812, 10.621], [6.425, 6.876, 6.153], [1.85, 3.934, 4.954], [8.602, 2.815, 4.166], [7.213, 3.3, 10.405], [3.839, 5.271, 6.514], [2.967, 10.646, 7.065], [4.446, 2.446, 6.257], [9.767, 9.638, 9.029], [7.691, 5.523, 8.822], [5.923, 8.594, 4.347], [8.029, 9.33, 5.987], [1.292, 10.435, 2.138], [7.158, 1.89, 1.833], [9.811, 9.174, 0.825], [8.103, 7.787, 10.451], [6.144, 5.96, 0.515], [7.159, 9.36, 8.738], [4.933, 4.433, 9.257], [10.576, 4.594, 3.192], [9.216, 5.33, 0.16], [6.208, 0.212, 6.419], [5.636, 7.131, 8.788], [9.677, 2.915, 1.451], [1.453, 8.073, 0.923], [3.832, 7.794, 5.803], [1.637, 2.28, 1.67], [2.291, 2.936, 7.777], [9.522, 6.833, 2.056], [0.026, 7.071, 9.527], [10.104, 2.676, 6.161]], "Si": [[5.237, 7.316, 5.073], [8.646, 3.315, 5.735], [2.417, 0.94, 2.146]]}}, "run_times": ["melt and quench on the learned potential PET-MAD-S 1.6 (with VASP's single points, to correct its pressure), 6 runs (99 to 101 atoms): 3,152 to 4,025 s each on 4 vCPUs (Intel Xeon).", "r²SCAN+rVV10 relaxation in VASP, 6 runs (99 to 101 atoms): 250 to 1,156 s each on 16 vCPUs (AMD EPYC, Intel Xeon).", "r²SCAN response to a field in VASP, 4 runs (99 to 101 atoms): 849 to 3,050 s each on 16 vCPUs (AMD EPYC, Intel Xeon).", "r²SCAN+rVV10 force constants in VASP, 4 runs (99 to 101 atoms): 585 to 1,268 s each on 16 vCPUs (AMD EPYC, Intel Xeon).", "r²SCAN+rVV10 elastic constants in VASP, 6 runs (99 to 101 atoms): 713 to 2,138 s each on 16 vCPUs (AMD EPYC, Intel Xeon).", "HSE06 levels in VASP, 4 runs (99 to 101 atoms): 231 to 324 s each on 16 vCPUs (AMD EPYC).", "r²SCAN optical spectrum in VASP, 4 runs (99 to 101 atoms): 613 to 938 s each on 16 vCPUs (AMD EPYC, Intel Xeon)."]}